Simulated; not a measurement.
{"step": "AlH2(CH2CHCH2)* → AlH2* + CH2CHCH2*", "face": "CoAl(110)", "about": "Part of a network of reactions for the thermal atomic layer deposition of CoAl on itself. The slab was cut from the crystal at rev-vdW-DF2's lattice (a = 2.839 Å), and is 6.2 Å thick, with its lowest 50% of atoms held and Al and Co outermost. It's the face that NiAl and RhAl have lowest in rev-vdW-DF2, and its surface energy is 5% above that of CoAl's own lowest, (210), at the middle of the film's range of chemical potentials. In rev-vdW-DF2's tests of this slab with Cl, CO and an adatom, a finer k-mesh than the energies' moved an energy of adsorption by up to 0.02 eV (0.8%), a wider cell (where the site was the same) by 0.006 eV (0.3%), and more held layers by 0.04 eV (1.9%), where the percentages are of those energies' mean size. The clean slab has no moment in rev-vdW-DF2, but r²SCAN+rVV10 has a magnetic state that is 41 meV an atom lower, which isn't used.", "method": "Plane-wave PAW DFT in our DFT code. rev-vdW-DF2 made the structures and vibrations, from starts that learned potentials proposed, and r²SCAN+rVV10, optB88-vdW and RPBE are single points on those structures. optB88-vdW is close kin to rev-vdW-DF2, so their agreement shows little, and RPBE has no dispersion, so it binds large fragments too weakly. A star marks what is adsorbed. Each fragment is alone in its cell on a clean face, where a film that grows is crowded and rough. Energies are electronic, with no zero-point energy unless they say so. The slab is Al32Co32, with its lowest 32 atoms held, in a cell of 0.91 nm² by 22.5 Å, with a dipole correction. Its k-mesh is 2×2 shifted for structures and 3×3 shifted for energies, which are extrapolated from a Gaussian smearing of 0.2 eV. Each energy had a search for lower electronic states. rev-vdW-DF2's also tested for a magnet, and the other methods have spin only where it found one. Wavenumbers are with the slab held still, so by the reduced mass the stretch of a bond to one of its atoms is too low, by up to about half where that atom is much the lighter. Reactants and products are each at their lowest found, and apart, from runs that aren't among those timed here. Free molecules and solids were relaxed in rev-vdW-DF2 too, in cells and meshes of their own, and each method has one cutoff for them and the slab. Atoms count as bonded within 1.22 times the sum of their covalent radii plus 0.1 Å, and hollows of different stacking aren't told apart.", "search": "The learned potential PET-MAD began 64 scans, and refined the lowest, which it also tried at 24 other places. Another learned potential climbed from 32 copies of the lowest tops. DFT tried 3 of the lowest paths, and a lower one may exist. Moves between sites and conformers are taken to be faster than the step. One calculator jumped between all these structures, which is the likely cause of any warning on its trajectory's energy.", "known_errors": ["Against 15 barriers of small molecules on Ru, Rh, Ir and NiAl, derived from measurements (three are those of functionals that match molecular beams, one of them RPBE), the mean absolute error was 0.41 eV (46% of the mean size) in rev-vdW-DF2, 0.50 (55%) in r²SCAN+rVV10, 0.35 (39%) in optB88-vdW and 0.16 (18%) in RPBE. On average rev-vdW-DF2 put the 7 from the gas 0.56 eV (77%) too low, the 5 splittings on the surface 0.29 eV (31%) too low and the 3 recombinations 0.28 eV (22%) too high. In rev-vdW-DF2, 29 differences between them of over 0.2 eV (0.87 on average) were 58% off, and 86% had the right sign. So rev-vdW-DF2 missed our pass mark (0.2 eV and 25%, with differences under 50% off and 85% right in sign). RPBE met it. Trends between faces are barely tested. No measured case had a halogen, a precursor or a large ligand, or was on Mo or a silicide.", "In all 26 whole reactions that were checked against tabulated enthalpies (of metal halides, carbonyls and RuO₄), all four methods put the way from the gaseous precursor to the film too far uphill, by a mean 1.6 to 1.9 eV a molecule (47% to 57% of the mean size). Their spread doesn't show this error, and how it's shared among the steps is unknown.", "A random 162 steps were searched again on PET-MAD alone, about three times as hard and from another seed. In rev-vdW-DF2 its top was over 0.1 eV lower (about 14% of a typical barrier) in 24, and that much higher in 11. Only 10 of the lower ones were converged saddles that lead to the products, and those were at most 0.5 eV lower.", "As a test of the program alone, VASP made r²SCAN+rVV10 single points on the same structures for 1099 steps of smaller fragments without spin. Its barriers differed from our DFT code's by a mean 0.004 eV (0.6% of their mean size), and by at most 0.03."], "outcome": "The top is a saddle that was converged on DFT's forces, with a negative curvature along its mode. DFT relaxations from its two sides gave the structures before and after it. Those could stop at 0.05 eV/Å, so either may be a shelf and no true minimum.", "top_above_the_reactants_eV": {"rev-vdW-DF2": 0.54, "r²SCAN+rVV10": 0.55, "optB88-vdW": 0.62, "RPBE": 1.03, "range": "0.49 eV, 72% of their mean size (0.08 eV without RPBE)"}, "top_above_the_free_molecule_eV": {"rev-vdW-DF2": -3.04, "r²SCAN+rVV10": -3.48, "optB88-vdW": -2.82, "RPBE": -1.75, "range": "1.73 eV, 62% of their mean size (0.66 eV without RPBE)", "signs": "agree"}, "reaction_energy_eV": {"rev-vdW-DF2": -0.23, "r²SCAN+rVV10": -0.23, "optB88-vdW": -0.14, "RPBE": 0.15, "range": "0.38 eV, 203% of their mean size (0.09 eV without RPBE)", "signs": "differ, but only by RPBE's"}, "rates": {"about": "By transition-state theory, at kT/h over the highest in free energy of the top and the two sides, with no tunnelling, diffusion or count of equivalent paths. Where two fragments meet, a constant is per site, and is to be multiplied by both coverages. The adsorbate's atoms vibrate harmonically on a rigid slab, with imaginary modes and those under 50 cm⁻¹ raised to that, which understates the entropy of what is loosely bound.", "°C": [200, 300, 400], "forward": {"rev-vdW-DF2_zero_point_change_to_the_top_eV": -0.02, "rev-vdW-DF2_prefactor_over_the_top_at_300_°C_per_s": "7.3e+10", "log10_rate_constant_per_s": {"rev-vdW-DF2": [5.4, 6.3, 6.9], "r²SCAN+rVV10": [5.2, 6.2, 6.8], "optB88-vdW": [4.5, 5.6, 6.3], "RPBE": [0.1, 2.0, 3.3], "range": [5.3, 4.3, 3.6], "range_without_RPBE": [0.9, 0.7, 0.6]}}, "backward": {"rev-vdW-DF2_zero_point_change_to_the_top_eV": -0.03, "rev-vdW-DF2_prefactor_over_the_top_at_300_°C_per_s": "1.2e+12", "log10_rate_constant_per_s": {"rev-vdW-DF2": [4.1, 5.5, 6.5], "r²SCAN+rVV10": [4.0, 5.4, 6.4], "optB88-vdW": [4.2, 5.6, 6.6], "RPBE": [3.0, 4.6, 5.7], "range": [1.2, 1.0, 0.9], "range_without_RPBE": [0.2, 0.2, 0.2]}}, "from_the_gas": {"about": "Of an ideal gas that is trapped at every collision, and then either leaves or takes this step, on 15 sites a nm².", "collisions_per_site_and_s_at_10_Pa": [9600.0, 8800.0, 8100.0], "log10_chance_per_collision": {"rev-vdW-DF2": [0.0, 0.0, 0.0], "r²SCAN+rVV10": [0.0, 0.0, 0.0], "optB88-vdW": [0.0, 0.0, 0.0], "RPBE": [0.0, 0.0, 0.0], "range": [0.0, 0.0, 0.0], "range_without_RPBE": [0.0, 0.0, 0.0]}}}, "in_rev-vdW-DF2": {"apart": {"AlH2(CH2CHCH2)*": "Al to 2 Al and 2 Co; H to 1 Co (×2)", "AlH2*": "Al to 2 Al and 2 Co; H to 1 Co", "CH2CHCH2*": "C to 1 Co (×3)"}, "along_the_path": {"before": {"eV_against_the_top_on_the_structures_mesh": -0.12, "parting_Al1–C2_Å": 2.13, "bonded": "Al to 2 Al and 2 Co; C to 1 Al; C to 1 Co; C to 1 Al and 1 Co; H to 1 Co"}, "top": {"eV_against_the_top_on_the_structures_mesh": 0.0, "parting_Al1–C2_Å": 2.71, "bonded": "Al to 2 Al and 2 Co; C to 1 Al; C to 1 Co; C to 1 Al and 1 Co; H to 1 Co"}, "after": {"eV_against_the_top_on_the_structures_mesh": -0.77, "parting_Al1–C2_Å": 3.94, "bonded": "Al to 2 Al and 2 Co; C to 1 Co (×3); H to 1 Co"}}, "at_the_top": {"bonds_to_the_slab_Å": {"Al1–Co(s)": [2.33, 2.42], "Al1–Al(s)": [2.63, 2.85], "C2–Al(s)": [2.18], "C5–Co(s)": [2.04], "C7–Co(s)": [2.11], "C7–Al(s)": [2.37], "H10–Co(s)": [1.54]}, "own_bonds_Å": {"C2–C5": 1.49, "C5–C7": 1.44, "Al1–H10": 1.93, "Al1–H11": 1.59}, "bader_charge_e": -0.3, "bader_charges_e": {"Al1": 1.83, "C2": -0.58, "C5": -0.1, "C7": -0.37}, "work_function_eV": {"clean": 5.0, "with_it": 4.56}, "d_band_centre_of_the_bonded_atoms_when_clean_eV": -0.72, "largest_move_of_a_slab_atom_Å": 0.18, "wavenumbers_cm-1": "144i 102 151 167 180 297 320 322 344 413 470 473 503 555 748 751 806 886 962 1011 1042 1109 1169 1304 1361 1398 1729 1860 2830 2855 2945 2972 2995", "structure_Å": "Al1 0.00 0.00 1.76; C2 2.27 -1.43 2.07; H3 2.08 -2.49 2.30; H4 1.85 -0.86 2.93; C5 3.73 -1.16 1.91; H6 4.43 -1.86 2.39; C7 4.17 0.20 1.72; H8 3.42 0.96 2.02; H9 5.17 0.49 2.10; H10 1.16 1.51 1.40; H11 -0.21 0.14 3.33; Al(s) -1.70 1.36 -0.08; Al(s) 1.66 -1.06 0.02; Co(s) 0.80 1.34 -0.09; Co(s) -0.82 -0.97 -0.19; Co(s) 4.19 -0.93 -0.06; Al(s) 3.23 1.36 -0.12"}}, "notes": ["No barrier was sought between the gas and its adsorbed state."], "run_times": ["a search for a fragment's poses with the learned potential PET-MAD (75 atoms): 283 s on 16 vCPUs (AMD EPYC).", "a search for a step's saddles with the learned potential PET-MAD (75 atoms): 2,881 s on 16 vCPUs (AMD EPYC).", "rev-vdW-DF2 search for a saddle and its ends in our DFT code, with the learned potential PET-MAD choosing the steps, 2 runs (75 atoms): 376 to 592 s each on 16 vCPUs (AMD EPYC).", "rev-vdW-DF2 relaxation of a slab in our DFT code (64 atoms): 17 s on 16 vCPUs (AMD EPYC).", "rev-vdW-DF2 single point on a slab in our DFT code, with a search for lower electronic states, 3 runs (64 to 75 atoms): 11 to 477 s each on 16 vCPUs (AMD EPYC).", "r²SCAN+rVV10 single point on a slab in our DFT code, with a search for lower electronic states, 2 runs (64 to 75 atoms): 62 to 114 s each on 16 vCPUs (AMD EPYC).", "optB88-vdW single point on a slab in our DFT code, with a search for lower electronic states, 2 runs (64 to 75 atoms): 23 to 41 s each on 16 vCPUs (AMD EPYC).", "RPBE single point on a slab in our DFT code, with a search for lower electronic states, 2 runs (64 to 75 atoms): 15 to 28 s each on 16 vCPUs (AMD EPYC).", "searches for saddles and their ends with a learned potential, and not DFT (75 atoms): 26 s on one shared H100.", "rev-vdW-DF2 force constants of an adsorbate by finite differences in our DFT code, 2 runs (75 atoms): 459 to 662 s each on 16 vCPUs (Intel Xeon)."]}